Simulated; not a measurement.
{"kind": "the pinning of a ferroelectric domain wall by a point defect", "material": "ZrO₂", "phase": "the polar orthorhombic phase (Pca2₁), with its long axis a, its polar and spacer layers of oxygen stacked along b, and its polar axis c. Its non-polar parent is taken as the cubic fluorite", "condition": "on its own relaxed lattice", "wall": "180° wall on (100), with the tetragonal pattern reversed and the polar layers in register", "domains": "B is A under the operation (a,b,−c) about a cation's site of the cubic fluorite. The tetragonal pattern is the oxygen columns' alternating shift along a.", "route": "As the wall moves, the threefold oxygens pass through the cations' plane, into the next tetrahedron along c.", "defect": "Y in place of Zr, with a charge of −1", "site": "at (0, 0, 0) of the non-polar parent's cell", "method": "Plane-wave PAW DFT at 0 K, with no applied field and no zero-point energy, in our DFT code, whose builds are named with the runs below. The main method is r²SCAN+rVV10, on whose forces the structures were relaxed. The periodic cell has 192 sites and two walls, and is 42 Å long. Its vectors are held at the clean cell's, midway through a step. The defect repeats every 7.2 Å along the wall, one to 51 Å², and every energy is for that area. A uniform background balances its charge, with no correction. Its images make a charged sheet, whose field can attract a wall that is more polarisable than a domain. One wall was put at 6 places, 2.6 Å apart. At each, the defect began on its own site, wherever the switching had carried that, and its diffusion wasn't searched. Deep in a domain the defect lies 11.9 Å or more from either wall. Each time DFT relaxed it, the learned potential PET-MAD then relaxed 11 shaken copies, and DFT tried the lowest other forms that it found, and those from the wall's other places, if any. PET-MAD also relaxed up to 12 starts each time with one nearby oxygen moved by about 1 Å. DFT tried up to three low forms from those, and any like forms from the other places, short of a hop, which lowered none of the structures. A wall's stated distance leaves out any slide or lean of under a fifth of a step. At its lowest place, the host's moves and any empty site count from a clean cell whose wall lies only about there, which can shift them by 0.1 Å or more. A climbing elastic band joins each place to the next. It began on the clean wall's path, and on another too where PET-MAD found a lower one from other orders of the moving rows. The values in r²SCAN, PBEsol, LDA and HSE06 are single points on the main method's structures, stretched to each one's own lattice, which tend to agree better than separate relaxations would. Our DFT code's energies are on a shifted 2×2×1 k-mesh, at a cutoff of 540 eV (510 in HSE06). Its search for lower electronic states was on for each of those points, which were closed shells, without spin.", "numerical_checks": "For 55 cases in AlN, GaN and ZnO, a cell of 1.5 or 2 times the area, with longer columns, changed 54 bindings by 0.012 eV on average (7% of their mean size, and 0.15 eV at most, though some under 0.04 eV rose by half or more), and one by 0.22 eV, or 46% (GaN's N vacancy with a charge of +3, which took another form in the wider cell). But the barrier through the defect, less the clean wall's, fell in 46 of the 47 that have one, on average by about 100% of its mean size, and in nine enough to change its sign. For three defects in PbTiO₃, at 2.25 times the area, those two changes were 27% and 87%. For six at HfO₂'s Pbca wall, at twice the area, they were 7% and 104%, and for a charged vacancy the second changed sign. At another of HfO₂'s (010) walls three bindings fell by 8 to 38%, most for a charged vacancy that had held the wall partway through a step. So barriers, and such bindings, hold only for the cell that is named. Other walls of fluorites, and the niobates, hadn't been compared so. In 16 cases VASP's bindings on the same structures differed by 4% on average. Three times as many shaken copies changed none of 15 defects in AlN, HfO₂ and PbTiO₃ by over 1 meV, but shakes can miss a lower form altogether. Only fluorites can have had such starts, and the method says if they did. ", "series": ["The 180° wall on (100), with the tetragonal pattern reversed and the polar layers in register, moving so that the threefold oxygens pass through the cations' plane, into the next tetrahedron along c, in ZrO₂, on its own relaxed lattice, with a defect at (0, 0, 0) of the non-polar parent's cell, in a supercell of 192 sites, changing the defect", "The 180° wall on (100), with the tetragonal pattern reversed and the polar layers in register, moving so that the threefold oxygens pass through the cations' plane, into the next tetrahedron along c, with Y in place of a cation, with a charge of −1, at (0, 0, 0) of the non-polar parent's cell, in a supercell of 192 sites, changing the crystal"], "lab_check": "No measured wall energy, barrier or binding energy was found for HfO₂ or ZrO₂, so these values are unchecked. Of the first twelve 180° walls calculated in Hf₀.₅Zr₀.₅O₂, the main method's lowest is the one that is locally Pbca, which is the one that has been imaged (PMC8814215). That is a weak test, since earlier calculations agree. A preprint's line scans find more La at two of HfO₂'s walls than in the domains (arXiv:2603.15041), and our mark, set beforehand, was that La paired with a vacancy binds by over 0.05 eV at more than half of the walls. It does so at four of the six that were calculated, one of them by only 0.07 eV, and the other two give no binding, since the vacancy hops. That too is weak, as it tests only a sign, and our rule for telling a hop was settled after those runs.", "frame": "The wall lies in the xy plane, with the domain A above it and B below, and a step moves it upwards, so that B grows. From the non-polar parent, A's cations are shifted against its anions towards +x, and B's towards −x, and at a 90° wall both towards +z as well. A row is a line of atoms along x.", "meanings": "The binding energy is how far the lowest of the wall's places lies below the defect deep in the domain that it prefers. It's about zero or negative for a defect that repels the wall. The highest climb is the largest rise from any place to a later one as the wall passes, where steps beyond those calculated are taken to have the clean barrier.", "binding_energy_eV": {"r²SCAN+rVV10": 0.096, "r²SCAN": 0.093, "PBEsol": 0.088, "LDA": 0.098, "HSE06": 0.096}, "energy_deep_in_B_less_that_deep_in_A_eV": {"r²SCAN+rVV10": 0.001, "r²SCAN": 0.0, "PBEsol": 0.0, "LDA": 0.0, "HSE06": -0.001}, "clean_wall's_barrier_eV": {"r²SCAN+rVV10": 0.077, "r²SCAN": 0.071, "PBEsol": 0.086, "LDA": 0.103, "HSE06": 0.079}, "barrier_of_the_step_through_the_defect_upwards_and_downwards_eV": {"r²SCAN+rVV10": [0.031, 0.162], "r²SCAN": [0.033, 0.17], "PBEsol": [0.034, 0.16], "LDA": [0.035, 0.161], "HSE06": [0.039, 0.186]}, "highest_climb_to_pass_the_defect_upwards_and_downwards_eV": {"r²SCAN+rVV10": [0.212, 0.201], "r²SCAN": [0.204, 0.192], "PBEsol": [0.213, 0.198], "LDA": [0.24, 0.225], "HSE06": [0.216, 0.204]}, "agreement": "The methods agree on the sign of the defect's binding energy to the wall, and span 10% of the largest value. The methods include one that is about zero for the barrier of the step through the defect, as the mean of its two directions, less the clean wall's, and span 115% of the largest value. The methods agree on the sign of the highest climb to pass the defect, in the harder direction, less the clean wall's barrier, and span 7% of the largest value.", "as_the_wall_passes": {"states": ["defect deep in A", "wall 6.6 Å below the defect", "top of band 1", "wall 4.0 Å below the defect", "top of band 2", "wall 1.3 Å below the defect", "top of band 3", "wall 1.3 Å above the defect", "top of band 4", "wall 3.9 Å above the defect", "top of band 5", "wall 6.5 Å above the defect", "defect deep in B"], "energies_eV": {"r²SCAN+rVV10": [0.0, 0.013, 0.105, 0.026, 0.101, 0.035, 0.066, -0.096, 0.117, 0.018, 0.094, -0.006, 0.001], "r²SCAN": [0.0, 0.014, 0.099, 0.027, 0.098, 0.043, 0.076, -0.093, 0.111, 0.021, 0.089, -0.005, 0.0], "PBEsol": [0.0, 0.012, 0.11, 0.026, 0.109, 0.038, 0.072, -0.088, 0.125, 0.018, 0.099, -0.006, 0.0], "LDA": [0.0, 0.012, 0.127, 0.025, 0.123, 0.028, 0.063, -0.098, 0.142, 0.014, 0.113, -0.009, 0.0], "HSE06": [0.0, 0.015, 0.107, 0.03, 0.107, 0.05, 0.089, -0.097, 0.119, 0.022, 0.096, -0.005, -0.001]}}, "in_r²SCAN+rVV10": {"clean_wall_energy_mJ_per_m2": 232, "single_domain": {"lattice_Å": {"a": 5.271, "b": 5.06, "c": 5.083}, "change_of_polarisation_as_the_wall_passes_by_Berry_phases_µC_per_cm2": 132.8}, "deep_in_A": {"Y in place of Zr": {"distances_to_the_nearest_counter_ions_Å": [2.16, 2.22, 2.27, 2.29, 2.29, 2.33, 2.35, 3.2], "Bader_charge": 2.25}, "furthest_move_of_a_host_atom": "O, by 0.17 Å"}, "deep_in_B": {"Y in place of Zr": {"distances_to_the_nearest_counter_ions_Å": [2.16, 2.22, 2.27, 2.29, 2.29, 2.33, 2.35, 3.19], "Bader_charge": 2.25}, "furthest_move_of_a_host_atom": "O, by 0.17 Å"}, "at_the_lowest_of_the_wall's_places": {"Y in place of Zr": {"distances_to_the_nearest_counter_ions_Å": [2.16, 2.2, 2.21, 2.3, 2.34, 2.37, 2.61, 2.94], "Bader_charge": 2.24}, "furthest_move_of_a_host_atom": "O, by 0.23 Å"}}, "from_the_last_filled_level_to_the_first_empty_one_on_the_k-mesh_deep_in_A_deep_in_B_and_at_the_lowest_place_eV": {"about": "The charged sheet bends the bands across this cell, which can narrow these by 1 eV or more, and in a squat cell its images can widen them. So they're neither the crystal's gap nor a lone defect's level.", "r²SCAN+rVV10": [4.03, 4.01, 3.72], "HSE06": [5.08, 5.07, 4.77], "with_the_walls_and_no_defect": {"r²SCAN+rVV10": 4.28, "HSE06": 5.4}}, "structure_in_r²SCAN+rVV10": {"about": "The atoms within 3.9 Å of the defect at the lowest of the wall's places, in Å from it.", "atoms": ["Y 0.000 0.000 0.000", "O -0.597 -1.926 -0.764", "O 1.293 0.998 -1.474", "O 0.322 -0.866 2.011", "O -1.387 1.343 1.255", "O -1.321 1.077 -1.598", "O 1.224 1.624 1.219", "O 2.420 -0.858 0.472", "O -2.788 -0.823 0.435", "O 1.862 -1.723 -2.065", "Zr 2.346 0.033 2.326", "O -0.456 3.260 -0.740", "Zr -2.518 2.357 -0.294", "Zr 2.536 2.359 -0.312", "Zr 0.033 2.365 -2.604", "Zr -0.152 2.372 2.649", "Zr -2.748 0.045 2.313", "O -0.649 -0.966 -3.434", "Zr -2.547 -2.701 -0.312", "Zr 2.564 -2.703 -0.294", "Zr -0.018 -2.730 -2.562", "Zr -0.150 -2.674 2.650", "O 1.180 -3.476 1.156", "Zr 2.511 0.006 -2.924", "Zr -2.545 0.024 -2.928"]}, "run_times": ["r²SCAN+rVV10 relaxation of the unit cell in our DFT code, with starts or steps proposed by the learned potential PET-MAD, and its Berry phases (12 atoms): 42 s on 8 vCPUs (AMD EPYC).", "r²SCAN+rVV10 relaxations and elastic bands of a clean wall in our DFT code, with starts or steps proposed by the learned potential PET-MAD and a rough term for long-range fields (96 atoms): 1,912 s on 16 vCPUs (Intel Xeon).", "r²SCAN+rVV10 single points in our DFT code, with a search for lower electronic states, 3 runs (96 to 192 atoms): 589 to 1,674 s each on 16 vCPUs (AMD EPYC, Intel Xeon).", "r²SCAN+rVV10 relaxations and elastic bands of the clean wall in the defect's cell, in our DFT code, with starts or steps proposed by the learned potential PET-MAD (192 atoms): 2,374 s on 32 vCPUs (AMD EPYC).", "r²SCAN+rVV10 relaxations of the defect with the wall at one place, in our DFT code, with starts or steps proposed by the learned potential PET-MAD, 8 runs (192 atoms): 160 to 520 s each on 16 vCPUs (AMD EPYC, Intel Xeon).", "r²SCAN+rVV10 relaxations in our DFT code, where the defect's forms at the wall's places differed, from each other's: 7 s on 16 vCPUs (AMD EPYC).", "a search by the learned potential PET-MAD for forms of the defect with one anion moved far, and r²SCAN+rVV10 relaxations in our DFT code of any low ones, 8 runs (192 atoms): 89 to 386 s each on 16 vCPUs (AMD EPYC, Intel Xeon).", "r²SCAN+rVV10 elastic bands of one step of the wall, in our DFT code, with starts or steps proposed by the learned potential PET-MAD, 5 runs (192 atoms): 1,222 to 2,667 s each on 16 vCPUs (Intel Xeon).", "r²SCAN relaxation of the unit cell in our DFT code, with starts or steps proposed by the learned potential PET-MAD, and its Berry phases (12 atoms): 49 s on 8 vCPUs (AMD EPYC).", "r²SCAN single points in our DFT code, with a search for lower electronic states, 2 runs (192 atoms): 1,275 to 1,823 s each on 16 vCPUs (AMD EPYC, Intel Xeon).", "PBEsol relaxation of the unit cell in our DFT code, with starts or steps proposed by the learned potential PET-MAD, and its Berry phases (12 atoms): 51 s on 8 vCPUs (AMD EPYC).", "PBEsol single points in our DFT code, with a search for lower electronic states, 2 runs (192 atoms): 203 to 430 s each on 16 vCPUs (AMD EPYC).", "LDA relaxation of the unit cell in our DFT code, with starts or steps proposed by the learned potential PET-MAD, and its Berry phases (12 atoms): 42 s on 8 vCPUs (AMD EPYC).", "LDA single points in our DFT code, with a search for lower electronic states, 2 runs (192 atoms): 201 to 1,142 s each on 16 vCPUs (AMD EPYC, Intel Xeon).", "HSE06 relaxation of the unit cell in our DFT code, with starts or steps proposed by the learned potential PET-MAD (12 atoms): 51 s on 8 vCPUs (AMD EPYC).", "HSE06 single points in our DFT code, with a search for lower electronic states, 2 runs (192 atoms): 3,836 to 10,868 s each on 32 vCPUs (Intel Xeon)."]}